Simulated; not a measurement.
{"formula": "MnCmO3", "space_group": "Pnma", "property": "magnetic ground state among collinear orders", "method": {"name": "r²SCAN+U (U = 1.7 eV on Mn)", "program": "dft", "known_error": "On oxides and halides with a U in our tests, it told rightly whether a magnet has a net moment or is an antiferromagnet in 158 of 184, missed measured ordered moments by 0.3 μB on average, and gave an order to 10 of 11 that really have none."}, "notes": ["The moments are spins alone, and a site's is that within a sphere whose radius is about 0.4 of its atom's shortest bond.", "The values with spin–orbit coupling rest on a further run, with no atom moved and the spins started along c. All the others leave it out.", "Nearly all the compounds of Cm from which the hull is built are copies of like elements' compounds, so a missing competing phase is likelier than usual.", "The fillings of the 5f orbitals in these states weren't compared, so some of the difference between them may not be a coupling of the spins.", "In our tests on oxides, the gap in r²SCAN with a U missed measured ones by 0.5 eV on average, and was about as often too wide as too narrow."], "caution": "Some of these results are doubtful; see the notes after them.", "structure": {"cell": {"a": 5.888, "b": 7.538, "c": 5.391}, "sites": [["Mn", "4a", 0, 0, 0], ["Cm", "4c", 0.077, 0.25, 0.4837], ["O", "4c", 0.4735, 0.25, 0.5978], ["O", "8d", 0.1792, 0.5483, 0.7104]], "relaxed_in": "r²SCAN+U (U = 1.7 eV on Mn)", "starting_structure": "a guess, made by putting other elements into another crystal's structure, with its cell estimated from like compounds, by learned potentials and a fit to DFT's volumes"}, "values": {"magnetic_order": "ferrimagnetic", "kind_of_order_is_decided_in_this_method": true, "net_moment_μB_per_formula_unit": 3.0, "magnetisation_T": 0.58, "site_moments_μB": {"Mn": -3.34, "Cm": 6.38}, "with_spin_orbit": {"sizes_of_spin_moments_μB": {"Mn": 3.34, "Cm": 6.2}, "net_spin_moment_μB_per_formula_unit": 2.84}, "without_it_on_the_same_k_points": {"sizes_of_spin_moments_μB": {"Mn": 3.34, "Cm": 6.38}, "net_spin_moment_μB_per_formula_unit": 3.0}, "list_of_orders": [{"order": "the ground state's order (spins opposed in all of the Cm–Mn pairs at 3.12 Å, all at 3.25 Å, none of the Mn–Mn pairs at 3.77 Å, none at 3.99 Å and none of the Cm–Cm pairs at 5.06 Å)", "energy_meV_per_magnetic_atom": -37}, {"order": "spins opposed in half of the Cm–Mn pairs at 3.12 Å, half at 3.25 Å, all of the Mn–Mn pairs at 3.77 Å, none at 3.99 Å and all of the Cm–Cm pairs at 5.06 Å", "energy_meV_per_magnetic_atom": -18.9}, {"order": "parallel spins", "energy_meV_per_magnetic_atom": 0}, {"order": "spins opposed in half of the Cm–Mn pairs at 3.12 Å, half at 3.25 Å, all of the Mn–Mn pairs at 3.77 Å, all at 3.99 Å and all of the Cm–Cm pairs at 5.06 Å", "energy_meV_per_magnetic_atom": 8.9}]}, "ground_state": {"method": "r²SCAN+U", "program": "dft", "energy_above_hull_meV_per_atom": 0}, "notes_on_the_results": {"notes": ["By their coarse meshes of k-points, the list's energies can be several meV off.", "The crystal's relaxation began in space group P2_1/c with 20 atoms in the primitive cell, and ended within 0.03 Å of the higher symmetry of space group Pnma.", "Spins are opposed in all of the Cm–Mn pairs at 3.12 Å and in all at 3.25 Å. The pairs that O bridges at over 140° are Mn–O–Mn at 3.77 Å (147°) and 3.99 Å (148°), all parallel; and Cm–O–Cm at 5.06 Å (155°), all parallel.", "This is the lowest state found from 61 collinear starts. The list's distances and energies, per Mn or Cm atom, are from rougher runs with fewer k-points, on one structure close to the final one. With the two compared states relaxed and with the full k-points, this state lies 35 meV per Mn or Cm atom below parallel spins. The list leaves out further states, from +3.6 up.", "The electrons with a U may settle in several states, and this is the lowest that a search found in this cell."]}}